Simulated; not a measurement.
{"formula": "LiGdSn", "space_group": "P6_3mc", "property": "magnetic moments under pressure", "method": {"name": "r²SCAN, from cells of slightly less and more volume with the shape and atoms relaxed, at 0 K", "program": "dft", "known_error": "In our tests of r²SCAN on three strongly magnetic metals, the net moment's fall with pressure was within 12% of the measured one in two of them, but three times too small in YFe₂, and in 29 crystals whose d ln m/d ln V was 1 or more, another meta-GGA found no magnetic order in half, and typically differed by a factor of two in the rest."}, "notes": ["The values leave out spin–orbit coupling.", "The remaining notes are on the crystal's structure and ground state.", "A non-collinear magnetic order, of which none was calculated, may be lower.", "r²SCAN can choose the wrong magnetic order in a metal."], "caution": "Some of these results are doubtful; see the notes after them.", "structure": {"cell": {"a": 9.415, "c": 7.438}, "sites": [["Li", "2b", "1/3", "2/3", 0], ["Li", "6c", 0.1668, 0.8332, 0.3875], ["Gd", "2a", 0, 0, 0.176], ["Gd", "6c", 0.489, 0.511, 0.6807], ["Sn", "2b", "1/3", "2/3", 0.4127], ["Sn", "6c", 0.1668, 0.8332, 0.9439]], "relaxed_in": "r²SCAN", "starting_structure": "a calculated one from the Materials Project"}, "values": {"log_moment_slope_with_log_volume": 0.02, "hydrostatic_bulk_modulus_GPa": 54.5}, "ground_state": {"method": "r²SCAN", "program": "dft", "energy_above_hull_meV_per_atom": 0, "magnetic_order": "ferrimagnetic", "kind_of_order_is_decided_in_this_method": false}, "notes_on_the_results": {"notes": ["With 2% less and more volume (steps of 0.02 in ln V), and the shape and atoms relaxed, in the same magnetic order, the pressure changes by +1.13 and −1.04 GPa, which is a bulk modulus of 54.5 GPa. Each 1% of volume changes a by 0.31% and c by 0.38%.", "The integral of the spin density's size, which is 2.52 μB per atom, changes by −0.03% when squeezed and by +0.03% when stretched, so d ln m/d ln V is 0.02. The net moment doesn't change.", "Its elastic constants didn't settle whether the structure is mechanically stable, and these results are for it with its symmetry kept.", "The remaining notes are on the crystal's structure and ground state.", "Learned potentials relaxed some other structures of this formula and put them higher, and DFT didn't calculate them, so one may still be lower.", "The magnetic order is undecided, since the lowest states are too close to rank with confidence. Its opposed Gd moments are equal, as in an antiferromagnet, and it counts as ferrimagnetic only because no symmetry relates their sites."]}, "run_times": {"this_property": ["r²SCAN relaxation in a fixed cell, 6 runs (24 atoms, 189 k-points, spin-polarised): from 76 s (2 steps) to 7.8 min (3 steps) on 16 vCPUs, summing to 30 min."]}}